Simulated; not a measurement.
{"formula": "NaOsO3", "space_group": "Pnma", "property": "relaxed structure and ground state", "method": {"name": "r²SCAN+D3", "program": "dft", "in_general": "The crystal is relaxed with density functional theory in a plane-wave PAW code, using r²SCAN+D3, with spin. That is r²SCAN, a meta-GGA functional, with the D3(BJ) correction for dispersion forces. DFT starts from a learned potential's guess (PET-MAD or PET-OMat) where that lies near the starting structure, and from the starting structure too where the guess goes far. A few collinear magnetic orders are tried wherever a moment survives, and the relaxation keeps the starting symmetry unless such an order lowers it. All this is at 0 K, for perfectly ordered crystals, without zero-point energy, spin–orbit coupling or a Hubbard U. D3 adds an attraction between pairs of atoms, whose strength goes by their elements and their numbers of neighbours. It is used with Becke–Johnson damping and without its three-body term. D4 has one, but its pair terms differ too, since they depend on charges and have other fitted numbers. In the binding between layers, chains or molecules, that difference outweighed the triples in about half of 38 crystals that we compared. For some elements the pairs' strength can change abruptly with the number of neighbours, which put steps of up to 75 meV per atom in the energies of their measured crystals as we scaled the cells. Such steps turned up with Cr, Mn, Fe, Co, Ni, Ge, Mo, Tc, Ru, Pd, In, Sn, W, Re, Tl and Pb, though seldom with some of them."}, "structure": {"cell": {"a": 5.362, "b": 7.539, "c": 5.294}, "sites": [["Na", "4c", 0.0407, 0.25, 0.4904], ["Os", "4a", 0, 0, 0], ["O", "4c", 0.4862, 0.25, 0.5834], ["O", "8d", 0.2076, 0.5423, 0.7058]], "relaxed_in": "r²SCAN+D3", "starting_structure": "a calculated one from the Materials Project", "before_relaxation": {"space_group": "Pnma", "cell": {"a": 5.4, "b": 7.564, "c": 5.301}, "sites": [["Na", "4c", 0.0426, 0.25, 0.4888], ["Os", "4a", 0, 0, 0], ["O", "4c", 0.4769, 0.25, 0.5874], ["O", "8d", 0.2069, 0.5451, 0.7044]]}}, "values": {"volume_Å3_per_atom": 10.7, "density_g_per_cm3": 8.11, "formation_energy_eV_per_atom": -1.465, "band_gap_eV": 0.59, "least_direct_gap_eV": 0.65, "magnetic_order": "antiferromagnetic", "net_spin_moment_μB_per_formula_unit": 0.0, "largest_atomic_spin_moment_μB": 1.03}, "notes_on_the_results": {"notes": ["Relaxed NaOsO₃: space group Pnma, 20 atoms in the primitive cell, 10.70 Å³ per atom, 8.11 g/cm³", "Neighbours: Na has 8 O at 2.28 to 2.64 Å [2 more O at 3.01 to 3.05 Å]. Os has 6 O at 1.94 Å [OsO₆ octahedron]. O1 has 2 Os at 1.94 Å (153° apart) and 2 Na at 2.28 and 2.44 Å. O2 has 2 Os at 1.94 Å (153° apart) and 3 Na (1 at 2.30, 1 at 2.56 and 1 at 2.64 Å). The shortest Na–Os distance is 3.10 Å, Na–Na 3.70 Å and Os–Os 3.77 Å.", "Formation energy: −1.465 eV per atom, from bcc Na (space group Im-3m), hcp Os (space group P6_3/mmc) and O₂ molecules.", "Magnetism: antiferromagnetic, with no net moment. Spins are opposed in all of the Os–Os pairs at 3.77 Å and in none at 5.29 Å. The spins form alternating (110) layers, 2.2 Å apart. The pairs that O bridges at over 140° are Os–O–Os at 3.77 Å (153°), all opposed. The moments within atomic spheres, whose radii are about 0.4 of each atom's shortest bond and so grow with it, are Os ±1.03 μB.", "This is the lowest state found from 18 collinear starts. On the structure relaxed from parallel spins, rougher runs with fewer k-points give the states these energies in meV per Os, by the share of Os–Os pairs that are opposed: this order (all at 3.77 Å, none at 5.28 Å and none at 5.33 Å), −205; 5/6 at 3.77 Å, none at 5.28 Å and half at 5.33 Å, −141; 2/3 at 3.77 Å, none at 5.28 Å and half at 5.33 Å, −102; 2/3 at 3.77 Å, all at 5.28 Å and half at 5.33 Å, −100; parallel (0.7 μB on Os), 0. With each relaxed and with the full k-points, this state lies 200 meV per Os below parallel spins. The list leaves out further states, from −84 up. In the list, the state at 0 is a metal.", "Band gap (r²SCAN+D3): 0.59 eV, indirect, from a point near k = (0.02, 0.14, 0.21) to a point near k = (0.25, 0.02, 0.25). The least direct gap is 0.65 eV, at a point near k = (0.25, 0.02, 0.25). Here k is in the reciprocal axes of the conventional cell."]}, "run_times": {"this_calculation": ["r²SCAN+D3 single point, 6 runs (20 atoms): from 8 s (96 k-points, light settings) to 20 s (96 k-points, spin-polarised, light settings) on 4 vCPUs (AMD EPYC), summing to 85 s.", "r²SCAN+D3 single point, 18 runs (spin-polarised): from 5 s (20 atoms, 96 k-points, light settings) to 35 s (40 atoms, 48 k-points, light settings) on 16 vCPUs, summing to 4.0 min.", "r²SCAN+D3 relaxation, 8 runs (spin-polarised): from 8 s (20 atoms, 96 k-points, 4 steps) to 30 s (40 atoms, 54 k-points, 6 steps) on 16 vCPUs (AMD EPYC), summing to 2.9 min.", "r²SCAN+D3 single point (20 atoms, 96 k-points, spin-polarised, light settings): 71 s on 16 vCPUs (AMD EPYC).", "r²SCAN+D3 single point with band energies, 4 runs (20 atoms, 200 k-points, spin-polarised): from 13 s (bands at 91 k-points) to 22 s (bands at 181 k-points) on 16 vCPUs (AMD EPYC), summing to 68 s.", "s-dftd3, D3 dispersion energies at several volumes (20 atoms): 1 s on 4 vCPUs (Intel Xeon).", "Together these used 2.5 vCPU-hours."]}}